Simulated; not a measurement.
{"formula": "La5Si3N9", "space_group": "Cmce", "property": "refractive index and optical absorption", "method": {"name": "r²SCAN by independent particles, moved to HSE06's gap, without excitons, local fields, phonons or spin–orbit coupling", "program": "dft", "known_error": "In our tests on 54 crystals with direct gaps over 1.2 eV, it missed the refractive index measured below the gap by 3% on average, while Abbe numbers were about a quarter too high, and absorption near the edge was often only half the measured."}, "notes": ["r²SCAN misplaces the f levels of La, so the transitions from or to them are unreliable.", "The onsets share the error of HSE06's gap. In our tests on 150 semiconductors to which it gave 1 to 4 eV, HSE06 missed the measured gap by 0.3 eV on average, and was up to about 1 eV too narrow in ionic ones.", "Coordinates of k are in the reciprocal axes of the conventional cell.", "The remaining notes are on the crystal's structure and ground state.", "The gap in r²SCAN is typically 20 to 30% too narrow, by our tests."], "structure": {"cell": {"a": 10.677, "b": 11.435, "c": 16.032}, "sites": [["La", "8d", 0.2068, 0, 0], ["La", "8f", 0, 0.0038, 0.3863], ["La", "8f", 0, 0.0179, 0.8378], ["La", "16g", 0.2106, 0.2436, 0.6305], ["Si", "8e", 0.25, 0.0357, 0.25], ["Si", "8f", 0, 0.2223, 0.2737], ["Si", "8f", 0, 0.2381, 0.4824], ["N", "8f", 0, 0.1365, 0.0444], ["N", "8f", 0, 0.1626, 0.7056], ["N", "8f", 0, 0.2299, 0.8757], ["N", "16g", 0.1246, 0.1304, 0.2575], ["N", "16g", 0.1312, 0.1471, 0.4996], ["N", "16g", 0.2382, 0.0354, 0.8453]], "relaxed_in": "r²SCAN", "starting_structure": "a calculated one from the Materials Project"}, "values": {"refractive_index_at_long_wavelengths": 2.51, "electronic_permittivity": 6.29, "refractive_index_at_589_nm": 2.64, "refractive_index_at_589_nm_by_polarisation": {"along a": 2.61, "along b": 2.69, "along c": 2.62}, "birefringence_at_long_wavelengths": 0.063, "birefringence_at_589_nm": 0.082, "abbe_number": 14, "onset_of_direct_absorption_at_1_per_μm_eV": 3.18, "onset_above_band_gap_eV": 0.26, "onset_of_direct_absorption_at_10_per_μm_eV": 3.58, "direct_absorption_at_589_nm_per_μm": 0, "efficiency_of_an_ideal_solar_cell_0.5_μm_thick_by_direct_absorption_percent": 3.0}, "ground_state": {"method": "r²SCAN", "program": "dft", "energy_above_hull_meV_per_atom": 0, "magnetic_order": "none"}, "notes_on_the_results": {"notes": ["Every transition is moved up by 0.63 eV, which makes the least direct gap 2.92 eV, as in HSE06. That is also its band gap.", "The transition across r²SCAN's least direct gap, at the zone-boundary point k = (0, 1, 0), is forbidden or nearly so: its Kane energy 2|p|²/m is under 0.01 eV. The first transition at that point whose mean Kane energy is 1 eV or more lies 1.31 eV higher.", "Some polarisation reaches 1 per μm at 3.14 eV, and at 3.29 eV all of them do, a spread of 0.15 eV. By axis, it is first reached at 3.29 eV along a, 3.23 eV along b and 3.14 eV along c.", "Up to 10 eV, the mean ε₂, smoothed, has a peak of 7.5 at 5.2 eV.", "Sunlight (AM1.5G) offers 2.3 mA/cm² above the band gap of 2.92 eV, of which a film 500 nm thick on a mirror, with no reflection at its front, absorbs 1.3. With only the radiative loss of a perfect absorber with that gap, a film's efficiency would be 3.0%."]}, "run_times": {"this_property": ["HSE06 single point with band energies (68 atoms, 8 k-points, bands at 5 k-points): 89 s on 32 vCPUs (AMD EPYC).", "r²SCAN single point with independent-particle optics, 2 runs (68 atoms, 18 k-points): 53 s (1 k-point for the optics, 336 empty bands) and 22 min (446 empty bands) on 16 vCPUs (AMD EPYC).", "Together these used 6.8 vCPU-hours."]}}